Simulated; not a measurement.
{"formula": "Mg8AuSn2", "space_group": "Immm", "property": "Mössbauer parameters", "of": {"nucleus": "197Au"}, "method": {"name": "r²SCAN", "program": "dft", "known_error": "Those of linear gold(I) were 11 to 38% too small, and those of square-planar gold(III) up to 1.9 mm/s off, most of all where the measured one is near zero."}, "notes": ["Spin–orbit coupling is left out, which can move the gradients at and beside Au and Sn. In our tests it moved some heavy elements' by next to nothing, and Bi's in Bi₂Se₃ by over half.", "The line was fitted to shifts from −1.47 to +2.45 mm/s, so one outside that range may be further off."], "structure": {"cell": {"a": 4.926, "b": 6.686, "c": 14.626}, "sites": [["Mg", "4g", 0, 0.234, 0], ["Mg", "4i", 0, 0, 0.1817], ["Mg", "8l", 0, 0.2433, 0.3624], ["Au", "2b", 0, 0.5, 0.5], ["Sn", "4j", 0.5, 0, 0.3206]], "relaxed_in": "r²SCAN", "starting_structure": "a calculated one from the Alexandria database"}, "values": {"sites": {"Au": {"isomer_shift_mm_per_s": null, "quadrupole_splitting_mm_per_s": -1.0, "Vzz_1e21_V_per_m2": -9.02, "asymmetry": 0.52, "Vzz_axis": "along b"}}}, "ground_state": {"method": "r²SCAN", "program": "dft", "energy_above_hull_meV_per_atom": 86, "magnetic_order": "none"}, "notes_on_the_results": {"notes": ["The parameters are for atoms at rest. Velocities are for the γ ray of 77.3 keV. The splitting has the sign of eQVzz, for the ground level's tabulated quadrupole moment Q of +547 mb (Stone, IAEA, INDC(NDS)-0833, 2021).", "At Au the isomer shift comes out as +4.72 mm/s.", "At Au, a coarser mesh of k-points changes the quadrupole splitting by 0.07 mm/s.", "By Löwdin's projections in the DFT code, Au's d orbitals hold 9.80 electrons, and dxy + dx²−y² − (dxz + dyz)/2 − dz² is 0.00, with z along the axis of Vzz. These counts move charge from anions to cations, so they compare only between sites with like neighbours, and to about 0.03 electron. A positive imbalance makes Vzz more positive, but uneven p orbitals, which aren't counted, often outweigh it.", "The isomer shift is against a source in Pt, from the density at the nucleus by a straight line that is fitted to the measured shifts of 12 sites. It misses those by nearly a fifth of their range, so the shift isn't given as a value.", "The remaining notes are on the crystal's structure and ground state.", "The crystal's relaxation began in space group C2/m with 11 atoms in the primitive cell, and ended within 0.03 Å of the higher symmetry of space group Immm."]}, "run_times": {"this_property": ["r²SCAN single point with electric field gradients (11 atoms, 960 k-points): 2.7 min on 4 vCPUs (Intel Xeon).", "r²SCAN single point with electric field gradients on a coarser k-mesh as a check (11 atoms, 384 k-points): 68 s on 4 vCPUs (Intel Xeon).", "r²SCAN single point (11 atoms, 384 k-points): 14 s on 16 vCPUs (AMD EPYC).", "Together these used 19 vCPU-minutes."]}}